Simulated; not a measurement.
{"formula": "Cu7Al", "space_group": "Fm-3m", "property": "shifts of the vibrations at Γ with pressure", "method": {"name": "harmonic modes at Γ, from force constants by perturbation theory in r²SCAN, in cells with 2% less and more volume, with the shape and atoms relaxed", "program": "The DFT code, with our own scripts for the modes and their slopes", "known_error": "In our only test on a metal, Sb, the slope was nearly twice the measured one, while in 14 insulators without moments, half of 62 measured slopes, all under 10 cm⁻¹ per GPa, were met within 0.4."}, "notes": ["A Grüneisen parameter is −d ln ν/d ln V, and a slope is that times the frequency over the bulk modulus, both at zero pressure and 0 K.", "In our tests, two codes' Grüneisen parameters differed by up to 0.15 for lines above 170 cm⁻¹, and mostly by up to 0.4 for those from 90 to 150, and none under 90 was compared. For a line near 90 cm⁻¹ that pressure softens fast, they were −5.9 and −4.4.", "In our tests on 20 non-magnetic metals in r²SCAN, 1.5 times the k-points along each axis changed the highest line's Grüneisen parameter by 3% or less in 18, and by 10 and 14% in the other two.", "The k-points can move a metal's low modes far: in our tests a denser mesh raised one by half in one metal, and made a large imaginary one real in another."], "caution": "Some of these results are doubtful; see the notes after them.", "values": {"highest_mode_slope_cm-1_per_GPa": 4.0, "highest_mode_gruneisen_parameter": 1.95, "least_gruneisen_parameter_of_modes_from_50_cm-1": 1.5, "modes": [{"frequency_cm-1": 108, "symmetry": "Eu", "allowed_in": "neither Raman nor infrared", "gruneisen_parameter": 1.8, "slope_cm-1_per_GPa": 1.2, "kinetic_energy_and_motion": "Cu 100%"}, {"frequency_cm-1": 115, "symmetry": "T1u", "allowed_in": "infrared", "gruneisen_parameter": 1.8, "slope_cm-1_per_GPa": 1.3, "kinetic_energy_and_motion": "Cu 87%"}, {"frequency_cm-1": 115, "symmetry": "T2u", "allowed_in": "neither Raman nor infrared", "gruneisen_parameter": 1.5, "slope_cm-1_per_GPa": 1.1, "kinetic_energy_and_motion": "Cu 100%"}, {"frequency_cm-1": 174, "symmetry": "T2u", "allowed_in": "neither Raman nor infrared", "gruneisen_parameter": 2.02, "slope_cm-1_per_GPa": 2.3, "kinetic_energy_and_motion": "Cu 100%"}, {"frequency_cm-1": 193, "symmetry": "T1u", "allowed_in": "infrared", "gruneisen_parameter": 2.02, "slope_cm-1_per_GPa": 2.5, "kinetic_energy_and_motion": "Cu 87%"}, {"frequency_cm-1": 241, "symmetry": "T1u", "allowed_in": "infrared", "gruneisen_parameter": 2.44, "slope_cm-1_per_GPa": 3.8, "kinetic_energy_and_motion": "Cu 100%"}, {"frequency_cm-1": 248, "symmetry": "A2u", "allowed_in": "neither Raman nor infrared", "gruneisen_parameter": 2.43, "slope_cm-1_per_GPa": 3.9, "kinetic_energy_and_motion": "Cu 100%"}, {"frequency_cm-1": 319, "symmetry": "T1u", "allowed_in": "infrared", "gruneisen_parameter": 1.95, "slope_cm-1_per_GPa": 4.0, "kinetic_energy_and_motion": "Al 69%, Cu 31%"}], "bulk_modulus_GPa": 156}, "structure": {"cell": {"a": 7.222}, "sites": [["Cu", "4a", 0, 0, 0], ["Cu", "24d", 0, 0.25, 0.25], ["Al", "4b", 0.5, 0.5, 0.5]], "relaxed_in": "r²SCAN", "starting_structure": "a calculated one from the Alexandria database"}, "ground_state": {"method": "r²SCAN", "program": "dft", "energy_above_hull_meV_per_atom": 9, "magnetic_order": "none"}, "notes_on_the_results": {"notes": ["If it's really a metal, free electrons largely hide the infrared lines.", "A separate calculation of its harmonic spectrum, by frozen waves, found no imaginary mode at its own wavevectors."]}, "run_times": {"this_property": ["r²SCAN relaxation in a fixed cell, 3 runs (8 atoms, 1,024 k-points, 1 step): 13 to 14 s each on 4 vCPUs (AMD EPYC), summing to 40 s.", "r²SCAN DFPT Γ-point phonons with their ground state, 3 runs (8 atoms, 1,024 k-points): 5.0 to 9.5 min each on 16 vCPUs (AMD EPYC), summing to 24 min.", "Together these used 6.3 vCPU-hours."]}}